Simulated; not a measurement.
{"formula": "Cu3Au2Zn4", "space_group": "C2/m", "property": "Mössbauer parameters", "of": {"nucleus": "197Au"}, "method": {"name": "r²SCAN", "program": "dft", "known_error": "Those of linear gold(I) were 11 to 38% too small, and those of square-planar gold(III) up to 1.9 mm/s off, most of all where the measured one is near zero."}, "notes": ["Spin–orbit coupling is left out, which can move the gradients at and beside Au. In our tests it moved some heavy elements' by next to nothing, and Bi's in Bi₂Se₃ by over half.", "The line was fitted to shifts from −1.47 to +2.45 mm/s, so one outside that range may be further off."], "values": {"sites": {"Au": {"isomer_shift_mm_per_s": null, "quadrupole_splitting_mm_per_s": -0.4, "Vzz_1e21_V_per_m2": -3.52, "asymmetry": 0.68, "Vzz_axis": "at 83° to its shortest bond (to Zn)"}}}, "structure": {"cell": {"a": 8.377, "b": 3.814, "c": 8.126, "beta": 106.97}, "sites": [["Cu", "2a", 0, 0, 0], ["Cu", "4i", 0.3393, 0, 0.4461], ["Au", "4i", 0.3297, 0, 0.7776], ["Zn", "4i", 0.0093, 0, 0.3446], ["Zn", "4i", 0.3369, 0, 0.1128]], "relaxed_in": "r²SCAN", "starting_structure": "a calculated one from the Alexandria database"}, "ground_state": {"method": "r²SCAN", "program": "dft", "energy_above_hull_meV_per_atom": 11, "magnetic_order": "none"}, "notes_on_the_results": {"notes": ["The parameters are for atoms at rest. Velocities are for the γ ray of 77.3 keV. The splitting has the sign of eQVzz, for the ground level's tabulated quadrupole moment Q of +547 mb (Stone, IAEA, INDC(NDS)-0833, 2021).", "At Au the isomer shift comes out as +2.69 mm/s.", "By Löwdin's projections in the DFT code, Au's d orbitals hold 9.76 electrons, and dxy + dx²−y² − (dxz + dyz)/2 − dz² is 0.00, with z along the axis of Vzz. These counts move charge from anions to cations, so they compare only between sites with like neighbours, and to about 0.03 electron. A positive imbalance makes Vzz more positive, but uneven p orbitals, which aren't counted, often outweigh it.", "The isomer shift is against a source in Pt, from the density at the nucleus by a straight line that is fitted to the measured shifts of 12 sites. It misses those by nearly a fifth of their range, so the shift isn't given as a value."]}, "run_times": {"this_property": ["r²SCAN single point with electric field gradients (9 atoms, 3,456 k-points): 71 s on 16 vCPUs (Intel Xeon).", "r²SCAN single point with electric field gradients on a coarser k-mesh as a check (9 atoms, 1,600 k-points): 2.5 min on 4 vCPUs (Intel Xeon).", "r²SCAN single point (9 atoms, 768 k-points): 21 s on 16 vCPUs (AMD EPYC).", "Together these used 35 vCPU-minutes."]}}